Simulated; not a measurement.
{"formula": "CaFe2Ga2C", "space_group": "P4/mmm", "property": "orbital make-up of the electronic states", "method": {"name": "r²SCAN, with Löwdin's projections of the states", "program": "our DFT code", "known_error": "In our tests on 61 crystals, our DFT code and VASP agreed within 0.05 eV on a centre and 1 point on a share nine times in ten, but another choice of orbitals often changes a share by 10 to 60% of itself, and typically moves a centre by 0.1 eV, or by 0.3 for an early metal's d and 0.7 for a metal's p."}, "notes": ["Our DFT code projects the states on free atoms' orbitals, made orthogonal by Löwdin's method, and our own script averages over energy, so counts and shares are approximate.", "A shell's centre is the mean energy of the middle 80% of its filled states, over all its element's atoms, and its marks are the means around their 10% and 90% points. Its count includes its share of the bonds, so a formally empty shell has one too.", "Energies are from the Fermi level, and states are counted down to −12 eV, or −17 for Ga 4s, Ga 4p and C 2p. A shell may have gaps between its marks, so its centre is a mean and needn't be a level. Weight in a distant band can pull a mark far out, and the centre too.", "Densities of states are of both spins, and are converged to about 5%, except beside narrow peaks and in dips. Those at the Fermi level are averaged over about 0.1 eV, so beside a steep edge they take in its tail.", "The rest of the states lies in shells that aren't named, such as most elements' outer s, or in no orbital, as between the atoms. Most metals' empty p shells aren't projected on, so their neighbours' counts and shares take in part of that weight.", "The empty d shell of Ca is projected on for the shares, and not for the counts.", "The d shell of Ca is wide enough to take in part of the neighbours' states, so its weight at the Fermi level can be too high.", "The remaining notes are on the crystal's structure and ground state.", "r²SCAN puts the magnetic metals Cr, Fe and Co too low in energy beside many of their compounds, so one that has been made can seem unstable, most of all where that element is among its competing phases.", "r²SCAN can give a metal moments that are too large, or that the real one lacks, and can choose the wrong order."], "caution": "The crystal's structure or ground state is in some doubt; see the notes after the results.", "structure": {"cell": {"a": 3.898, "c": 5.661}, "sites": [["Ca", "1a", 0, 0, 0], ["Fe", "2e", 0, 0.5, 0.5], ["Ga", "2h", 0.5, 0.5, 0.2236], ["C", "1b", 0, 0, 0.5]], "relaxed_in": "r²SCAN", "starting_structure": "a calculated one from the Alexandria database"}, "values": {"filled_shells": {"Fe 3d": {"electrons_per_atom": 6.7, "centre_eV": -2.94, "lower_mark_eV": -5.3, "upper_mark_eV": -0.9}, "Ga 4s": {"electrons_per_atom": 1.3, "centre_eV": -7.2, "lower_mark_eV": -8.9, "upper_mark_eV": -3.3}, "Ga 4p": {"electrons_per_atom": 2.5, "centre_eV": -3.12, "lower_mark_eV": -7.4, "upper_mark_eV": -0.8}, "C 2p": {"electrons_per_atom": 3.4, "centre_eV": -4.46, "lower_mark_eV": -6.7, "upper_mark_eV": -2.0}}, "states_at_the_fermi_level_per_eV_per_atom": 0.28, "mean_states_per_eV_per_atom_in_ranges_from_the_fermi_level": {"−1.5 to 0 eV": 0.47, "−0.3 to 0 eV": 0.27, "0 to 0.3 eV": 0.46, "0 to 1.5 eV": 0.58}, "shares_at_the_fermi_level_percent": {"Fe 3d": 47, "Ga 4p": 22, "Ca 3d": 15, "C 2p": 8, "Ga 4s": 4, "the rest": 5}, "states_at_the_fermi_level_per_eV_per_atom_of_its_element": {"Ca 3d": 0.25, "Fe 3d": 0.4, "Ga 4s": 0.036, "Ga 4p": 0.19, "C 2p": 0.13}}, "ground_state": {"method": "r²SCAN", "program": "our DFT code", "energy_above_hull_meV_per_atom": 168, "magnetic_order": "antiferromagnetic"}, "notes_on_the_results": {"notes": ["Within 1.5 eV of the Fermi level the density of states, per eV and atom and averaged over about 0.1 eV, is highest (0.79) at +0.95 eV. Within 1.5 eV of the Fermi level it is lowest (0.24) at −0.05 eV.", "The remaining notes are on the crystal's structure and ground state.", "In its magnetic order, a distortion strains the crystal by up to 1.3%, which is averaged out in the structure that is given."]}, "run_times": {"this_property": ["Our DFT code, r²SCAN single point with density of states, 2 runs (12 atoms, 7×7×7 k-mesh, 12×12×12 k-mesh for the density of states, spin-polarised): 84 to 94 s each on 16 vCPUs (AMD EPYC).", "Of these, the runs added for the analysis of the shells (methods run: r²SCAN) used 22 vCPU-minutes.", "Of these, the runs added for the analysis of the Fermi level (methods run: r²SCAN) used 25 vCPU-minutes.", "A calculation may also rest on runs that weren't added for it."]}}